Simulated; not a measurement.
{"formula": "Li13P4N10Br3", "space_group": "Fm-3m", "property": "orbital make-up of the electronic states", "method": {"name": "r²SCAN, with Löwdin's projections of the states", "program": "our DFT code", "known_error": "In our tests on 61 crystals, our DFT code and VASP agreed within 0.05 eV on a centre and 1 point on a share nine times in ten, but another choice of orbitals often changes a share by 10 to 60% of itself, and typically moves a centre by 0.1 eV, or by 0.3 for an early metal's d and 0.7 for a metal's p."}, "notes": ["Our DFT code projects the states on free atoms' orbitals, made orthogonal by Löwdin's method, and our own script averages over energy, so counts and shares are approximate.", "A shell's centre is the mean energy of the middle 80% of its filled states, over all its element's atoms, and its marks are the means around their 10% and 90% points. Its count includes its share of the bonds, so a formally empty shell has one too.", "What a shell has below the lowest energy that is counted, as in the 2s bands of N, O and F, is left out, so its count can be short.", "Energies are from the valence-band top, and states are counted down to −12 eV. A shell may have gaps between its marks, so its centre is a mean and needn't be a level. Weight in a distant band can pull a mark far out, and the centre too.", "The shares of the highest filled and the lowest empty state are means over any states that are degenerate with them. Those within 0.3 eV can differ, since a flatter band nearby can outweigh that state.", "These states are calculated without spin–orbit coupling, which would split Br 4p.", "The remaining notes are on the crystal's structure and ground state.", "The gap in r²SCAN is typically 20 to 30% too narrow, by our tests."], "caution": "Some of these results are doubtful; see the notes after them.", "structure": {"cell": {"a": 13.992}, "sites": [["Li", "24e", 0.1417, 0, 0], ["Li", "32f", 0.3666, 0.3666, 0.3666], ["Li", "48h", 0, 0.1821, 0.1821], ["P", "32f", 0.1779, 0.1779, 0.1779], ["N", "32f", 0.1131, 0.1131, 0.1131], ["N", "48g", 0.1144, 0.25, 0.25], ["Br", "24e", 0.3154, 0, 0]], "relaxed_in": "r²SCAN", "starting_structure": "a measured one from the Crystallography Open Database"}, "values": {"filled_shells": {"P 3p": {"electrons_per_atom": 1.4, "centre_eV": -5.98, "lower_mark_eV": -9.0, "upper_mark_eV": -1.9}, "N 2p": {"electrons_per_atom": 4.6, "centre_eV": -2.63, "lower_mark_eV": -7.1, "upper_mark_eV": -0.6}, "Br 4p": {"electrons_per_atom": 5.7, "centre_eV": -2.71, "lower_mark_eV": -3.7, "upper_mark_eV": -1.3}}, "shares_within_0.3_eV_of_the_valence_band_top_percent": {"N 2p": 89, "Br 4p": 4, "P 3p": 1, "the rest": 6}, "shares_within_0.3_eV_of_the_conduction_band_bottom_percent": {"P 3p": 4, "N 2p": 2, "the rest": 94}, "shares_of_the_highest_filled_state_percent": {"N 2p": 94, "the rest": 5}, "shares_of_the_lowest_empty_state_percent": {"P 3p": 5, "the rest": 95}}, "ground_state": {"method": "r²SCAN", "program": "our DFT code", "energy_above_hull_meV_per_atom": 0, "magnetic_order": "none"}, "notes_on_the_results": {"notes": ["The rest of the states lies in shells that aren't named, such as most elements' outer s, or in no orbital, as between the atoms. At the conduction-band bottom it is so large that the named shells are a poor description. Most metals' empty p shells aren't projected on, so their neighbours' counts and shares take in part of that weight."]}, "run_times": {"this_property": ["Our DFT code, r²SCAN single point with density of states (60 atoms, 3×3×3 k-mesh, 7×7×7 k-mesh for the density of states): 34 s on 16 vCPUs (AMD EPYC)."]}}